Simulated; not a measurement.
{"formula": "Be4H7Cl", "space_group": "Pmn2_1", "property": "refractive index and optical absorption", "method": {"name": "r²SCAN by independent particles, moved to HSE06's gap, without excitons, local fields, phonons or spin–orbit coupling", "program": "dft", "known_error": "In our tests on 54 crystals with direct gaps over 1.2 eV, it missed the refractive index measured below the gap by 3% on average, while Abbe numbers were about a quarter too high, and absorption near the edge was often only half the measured."}, "notes": ["The onsets rest on HSE06's gap, which is too narrow in such halides, and leave out excitons, which lower a real edge and so take back part of that error. In our tests on five, that gap lay from 1.5 eV under the measured edge of absorption to 0.3 above it.", "Coordinates of k are in the reciprocal axes of the conventional cell.", "The remaining notes are on the crystal's structure and ground state.", "The gap in r²SCAN is typically 20 to 30% too narrow, by our tests."], "structure": {"cell": {"a": 11.802, "b": 4.658, "c": 4.25}, "sites": [["Be", "4b", 0.0934, 0.0046, 0], ["Be", "4b", 0.2468, 0.6669, 0.2916], ["H", "2a", 0, 0.8613, 0.838], ["H", "4b", 0.1437, 0.8002, 0.2046], ["H", "4b", 0.1643, 0.1274, 0.7657], ["H", "4b", 0.2234, 0.5807, 0.6094], ["Cl", "2a", 0, 0.2842, 0.2526]], "relaxed_in": "r²SCAN", "starting_structure": "a calculated one from the Alexandria database"}, "values": {"refractive_index_at_long_wavelengths": 1.7, "electronic_permittivity": 2.87, "refractive_index_at_589_nm": 1.72, "refractive_index_at_589_nm_by_polarisation": {"along a": 1.73, "along b": 1.72, "along c": 1.71}, "birefringence_at_long_wavelengths": 0.023, "birefringence_at_589_nm": 0.025, "abbe_number": 43, "onset_of_direct_absorption_at_1_per_μm_eV": 7.24, "onset_above_band_gap_eV": 0.12, "onset_of_direct_absorption_at_10_per_μm_eV": 7.53, "direct_absorption_at_589_nm_per_μm": 0, "efficiency_of_an_ideal_solar_cell_0.5_μm_thick_by_direct_absorption_percent": 0.0}, "ground_state": {"method": "r²SCAN", "program": "dft", "energy_above_hull_meV_per_atom": 29, "magnetic_order": "none"}, "notes_on_the_results": {"notes": ["Every transition is moved up by 0.75 eV, which makes the least direct gap 7.21 eV, as in HSE06. The band gap in HSE06 is 7.13 eV, and without phonons nothing is absorbed between the two.", "The transition across r²SCAN's least direct gap, at the zone-boundary point k = (0.5, 0.5, 0.5), is weak: its Kane energy 2|p|²/m is 0.93 eV, as a mean over polarisations (0.07 along a, 1.7 along b and 1.0 along c). Several states lie at each end, and the Kane energy is summed over those at one end. The first transition at that point whose mean Kane energy is 1 eV or more lies 0.78 eV higher.", "Some polarisation reaches 1 per μm at 7.22 eV, and at 7.33 eV all of them do, a spread of 0.10 eV. By axis, it is first reached at 7.33 eV along a, 7.22 eV along b and 7.24 eV along c.", "Up to 14 eV, the mean ε₂, smoothed by 0.1 eV, has a peak of 7.5 at 9.1 eV."]}, "run_times": {"this_property": ["HSE06 single point with band energies (24 atoms, 30 k-points, bands at 11 k-points): 14 s on 16 vCPUs (Intel Xeon).", "r²SCAN single point with independent-particle optics (24 atoms, 72 k-points, 84 bands, k·p interpolation between the k-points): 28 s on 4 vCPUs (AMD EPYC).", "r²SCAN single point with independent-particle optics (24 atoms, 72 k-points, 1 k-point for the optics, 42 empty bands): 20 s on 4 vCPUs (Intel Xeon).", "Together these used 6.9 vCPU-minutes."]}}